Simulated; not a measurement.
{"formula": "BiB3O6", "space_group": "P2_1/c", "property": "point defect", "of": {"defect": "Cl on O's site", "site": ["O", "4e", 0.2288, 0.5795, 0.9389]}, "method": {"name": "HSE06 supercell at one k-point, with the atoms held where r²SCAN left them after a search in PBEsol, and corrected for its size", "program": "VASP 6.6.1, with our DFT code for the band gap and the permittivities, and pydefect 0.10.1 for the correction"}, "notes": ["Only the nearest neighbours are listed, so longer bonds may be left out.", "In such a compound of Bi, HSE06's gap may be too wide as well as too narrow, and the levels' depths err with it.", "The remaining notes are on the crystal's structure and ground state.", "With spin–orbit coupling a gap in r²SCAN is usually too narrow, so it needn't be nearer the real one than the gap without."], "caution": "Some of these results are doubtful; see the notes after them.", "values": {"host_band_gap_eV": 4.93, "stable_charges": [1, 0], "further_charges_may_be_stable": true, "transition_levels": [{"charges": "+1/0", "above_valence_band_eV": 4.32, "below_conduction_band_eV": 0.61}]}, "structure": {"cell": {"a": 4.263, "b": 11.713, "c": 7.278, "beta": 91.02}, "sites": [["Bi", "4e", 0.1609, 0.1149, 0.3695], ["B", "4e", 0.2, 0.0926, 0.8687], ["B", "4e", 0.3105, 0.6253, 0.4348], ["B", "4e", 0.319, 0.6614, 0.7941], ["O", "4e", 0.1481, 0.6266, 0.6173], ["O", "4e", 0.1929, 0.5296, 0.3215], ["O", "4e", 0.2117, 0.7223, 0.3246], ["O", "4e", 0.2288, 0.5795, 0.9389], ["O", "4e", 0.3441, 0.1581, 0.7258], ["O", "4e", 0.3559, 0.1162, 0.0411]], "relaxed_in": "r²SCAN", "starting_structure": "a calculated one from the Materials Project"}, "ground_state": {"method": "r²SCAN", "program": "our DFT code", "energy_above_hull_meV_per_atom": 0, "magnetic_order": "none"}, "notes_on_the_results": {"notes": ["Charges from +1 to −1 were calculated, in a supercell of 120 atoms whose images lie 8.5 Å apart. There, at one mean-value k-point, away from Γ, VASP relaxed twelve defect structures with PBEsol, and then, with r²SCAN, the best at each charge that the defect held. A relaxation stops, often at its first step in the second functional, once it is predicted to gain under 4 meV more in the first or 8 meV in the second, and that gain is counted. One that runs out of steps may have up to 50 meV left. The size correction (after Kumagai and Oba) uses a static permittivity of 11 to 26 by axis. Of three sites it is on the one that is lowest at a charge of +1, by 1.12 and 1.94 eV in PBEsol. Its other charges were started only there, and on another site its levels may differ. Of the six sites that O has, only three were calculated.", "VASP then ran HSE06 on two of the defect's structures and on the perfect cell, with the atoms held. Those are the states that were stable in r²SCAN or might become so, and the hybrid hasn't tested any other charge. The valence-band top is the perfect cell's highest level, moved by r²SCAN's step from its k-point to the true top, and the gap of 4.9 eV is HSE06's by our DFT code. These values leave out spin–orbit coupling, which narrows the ground state's gap by 0.54 eV.", "As the Fermi level rises through the gap, the defect's charge goes from +1 to 0. (+1/0) lies 4.32 eV above the valence-band top and 0.61 eV below the conduction-band bottom. No negative state was found to be stable in the gap (but no starting structure put a second electron into the first one's distortion).", "Counting from the valence-band top, the study from r²SCAN's energies, in the same gap, has (+1/0) at 3.88 eV. That study's energy at a charge of 0 isn't plain r²SCAN's, whose self-interaction tends to spread a carrier. The trapped electron's energy is taken from its orbital, as calculated in the same structure without that carrier.", "At a charge of +1, it has 1 B at 2.04 Å and 3 Bi at 2.64 to 2.87 Å, where O had 1 B at 1.48 Å and 3 Bi at 2.23 to 2.96 Å, and lies 0.3 Å off the site. At a charge of 0, with one unpaired electron and 78% of the atoms' spin on one Bi, it has 1 B at 2.01 Å and 3 Bi at 2.61 to 2.92 Å, where O had 1 B at 1.48 Å and 3 Bi at 2.23 to 2.96 Å, and lies 0.3 Å off the site.", "With self-interaction taken out, the study in r²SCAN traps an electron 1.06 eV from the conduction-band bottom, at a charge of 0. Methods can differ by half an eV or more on such a carrier, even on one structure.", "At a charge of −1 the extra electrons spread widely from each of the search's usual starting structures that settled in PBEsol, whose conduction band lies too low. So three distorted starting structures were relaxed again at a k-point where that band lies 0.11 eV higher. The lowest structure that kept those electrons localised was relaxed in r²SCAN at the usual k-point, and kept them there too.", "Another form of this crystal is 4 meV per atom lower, so this one may be unstable to a distortion that this supercell can't hold.", "The remaining notes are on the crystal's structure and ground state.", "Without spin–orbit coupling, a wide gap in r²SCAN of an oxide of Bi is typically within about 10% of the measured edge of absorption."], "on_the_method": {"known_error": "Twenty donors' levels were 0.13 eV from measured ones on average, but the eight deeper than 0.1 eV were 0.3 off and the worst 1.2."}}, "run_times": {"this_property": ["Our DFT code, r²SCAN single point (40 atoms, 24 k-points): 19 s on 4 vCPUs (AMD EPYC).", "Our DFT code, HSE06 single point with band energies (40 atoms, 20 k-points, bands at 4 k-points): 2.9 min on 16 vCPUs (AMD EPYC).", "Our DFT code, r²SCAN single point with band energies (40 atoms, 56 k-points, bands at 4 k-points): 15 s on 16 vCPUs (AMD EPYC).", "Our DFT code, r²SCAN DFPT Γ-point phonons, permittivity and Born charges with their ground state (40 atoms, 24 k-points, further k-points of its own for the field's response): 87 s on 16 vCPUs (AMD EPYC).", "pydefect, finite-size charge corrections, 22 runs: 2 to 10 s each on 4 vCPUs, summing to 86 s.", "Its runs, timed or not, include those on the perfect crystal, and the semilocal search for the defect's structures."]}}